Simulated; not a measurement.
{"formula": "BaSO4", "space_group": "Pnma", "property": "relaxed structure and ground state", "method": {"name": "PBE+D3", "program": "dft", "in_general": "The crystal is relaxed with density functional theory in a plane-wave PAW code, using PBE+D3, with spin. That is PBE, a GGA functional, with the D3(BJ) correction for dispersion forces. DFT starts from a learned potential's guess (PET-MAD or PET-OMat) where that lies near the starting structure, and from the starting structure too where the guess goes far. A few collinear magnetic orders are tried wherever a moment survives, and the relaxation keeps the starting symmetry unless such an order lowers it. All this is at 0 K, for perfectly ordered crystals, without zero-point energy, spin–orbit coupling or a Hubbard U."}, "values": {"volume_Å3_per_atom": 14.61, "density_g_per_cm3": 4.42, "formation_energy_eV_per_atom": -2.329, "band_gap_eV": 6.2, "least_direct_gap_eV": 6.25, "magnetic_order": "none"}, "structure": {"cell": {"a": 8.896, "b": 5.483, "c": 7.185}, "sites": [["Ba", "4c", 0.1846, 0.25, 0.1575], ["S", "4c", 0.0631, 0.25, 0.6897], ["O", "4c", 0.1863, 0.25, 0.5488], ["O", "4c", 0.4119, 0.25, 0.8958], ["O", "8d", 0.0803, 0.0282, 0.8117]], "relaxed_in": "PBE+D3", "starting_structure": "a measured one from the Crystallography Open Database", "before_relaxation": {"space_group": "Pnma", "cell": {"a": 8.881, "b": 5.454, "c": 7.157}, "sites": [["Ba", "4c", 0.1845, 0.25, 0.1584], ["S", "4c", 0.0625, 0.25, 0.691], ["O", "4c", 0.1824, 0.25, 0.5501], ["O", "4c", 0.412, 0.25, 0.8927], ["O", "8d", 0.0806, 0.0301, 0.8111]]}}, "measured": ["Measured at 293 K: a = 8.881 Å, b = 5.454 Å and c = 7.157 Å (Paulsen et al., Zeitschrift für Kristallographie - New Crystal Structures, 2023; COD 8107510). The relaxed volume is 1.1% larger. In the measured cell, the relaxed fractional coordinates put every atom within 0.04 Å of its measured place."], "notes_on_the_results": {"notes": ["Relaxed BaSO₄: space group Pnma, 24 atoms in the primitive cell, 14.61 Å³ per atom, 4.42 g/cm³", "Neighbours: Ba has 12 O at 2.76 to 3.34 Å. S has 4 O (1 at 1.48, 1 at 1.49 and 2 at 1.51 Å). O1 has 1 S at 1.49 Å and 3 Ba (1 at 2.81 and 2 at 3.07 Å). O2 has 1 S at 1.48 Å and 3 Ba (1 at 2.76 and 2 at 3.34 Å). O3 has 1 S at 1.51 Å and 3 Ba (2 at 2.82 and 1 at 2.92 Å). The shortest Ba–S distance is 3.53 Å.", "Formation energy: −2.329 eV per atom, from bcc Ba (space group Im-3m), orthorhombic S₈ (space group Fddd) and O₂ molecules.", "Magnetism: no moments survive from a start with parallel spins.", "Band gap (PBE+D3): 6.20 eV, indirect, from a point near k = (0, 0, 0.33) to Γ. At their nearest, the two edges' k-points lie 0.29 Å⁻¹ apart. The least direct gap is 6.25 eV, at Γ. Here k is in the reciprocal axes of the conventional cell."]}, "run_times": {"this_calculation": ["The learned potential PET-MAD, first guess at the structure, which DFT may not use (24 atoms): 11 s on 4 vCPUs (Intel Xeon).", "PBE+D3 single point, 2 runs (24 atoms): 12 s (120 k-points) and 22 s (36 k-points, spin-polarised) on 4 vCPUs (Intel Xeon).", "PBE+D3 relaxation (24 atoms, 36 k-points, 7 steps): 93 s on 4 vCPUs (Intel Xeon).", "PBE+D3 single point with band energies (24 atoms, 36 k-points, bands at 56 k-points): 10 s on 16 vCPUs (Intel Xeon).", "PBE+D3 single point with band energies, 2 runs (24 atoms, 36 k-points): 14 s (bands at 12 k-points) and 16 s (bands at 13 k-points) on 4 vCPUs (Intel Xeon).", "s-dftd3, D3 dispersion energies at several volumes (24 atoms): 1 s on 4 vCPUs (AMD EPYC).", "Together these used 14 vCPU-minutes."]}}